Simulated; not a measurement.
{"formula": "NaB3O5", "space_group": "P2_1/c", "property": "relaxed structure and ground state", "method": {"name": "HSE06", "program": "VASP 6.6.1", "in_general": "The crystal is relaxed with density functional theory in VASP, a plane-wave PAW code, using HSE06, a hybrid functional with a quarter of exact exchange at short range, with spin. DFT starts from a learned potential's guess (PET-MAD or PET-OMat) where that lies near the starting structure, and from the starting structure too where the guess goes far. A few collinear magnetic orders are tried wherever a moment survives, and the relaxation keeps the starting symmetry unless such an order lowers it. All this is at 0 K, for perfectly ordered crystals, without zero-point energy, spin–orbit coupling, a Hubbard U or long-range dispersion forces. VASP gives the energies, forces and stresses, and our own optimiser moves the atoms and the cell, with the stress corrected for the finite cutoff."}, "values": {"volume_Å3_per_atom": 11.13, "density_g_per_cm3": 2.24, "formation_energy_eV_per_atom": -2.493, "magnetic_order": "none"}, "structure": {"cell": {"a": 9.021, "b": 11.023, "c": 12.092, "beta": 90.83}, "sites": [["Na", "4e", 0.061, 0.1635, 0.2138], ["Na", "4e", 0.3887, 0.0911, 0.0784], ["Na", "4e", 0.4035, 0.6304, 0.0642], ["B", "4e", 0.0117, 0.2231, 0.9182], ["B", "4e", 0.1458, 0.6044, 0.4646], ["B", "4e", 0.2046, 0.6202, 0.6643], ["B", "4e", 0.2477, 0.1571, 0.4633], ["B", "4e", 0.2743, 0.1167, 0.6749], ["B", "4e", 0.2858, 0.5408, 0.8466], ["B", "4e", 0.3206, 0.5425, 0.3121], ["B", "4e", 0.3559, 0.1694, 0.8586], ["B", "4e", 0.3605, 0.741, 0.7882], ["O", "4e", 0.0217, 0.6779, 0.478], ["O", "4e", 0.0613, 0.6803, 0.6728], ["O", "4e", 0.1137, 0.1893, 0.4027], ["O", "4e", 0.1752, 0.575, 0.3586], ["O", "4e", 0.22, 0.5208, 0.7463], ["O", "4e", 0.2229, 0.1633, 0.58], ["O", "4e", 0.2256, 0.568, 0.5544], ["O", "4e", 0.2973, 0.5023, 0.1973], ["O", "4e", 0.3038, 0.0378, 0.431], ["O", "4e", 0.3009, 0.203, 0.7567], ["O", "4e", 0.319, 0.7136, 0.6834], ["O", "4e", 0.348, 0.6545, 0.8701], ["O", "4e", 0.3681, 0.2482, 0.4414], ["O", "4e", 0.3935, 0.0518, 0.8789], ["O", "4e", 0.417, 0.6487, 0.3154]], "relaxed_in": "HSE06", "starting_structure": "a measured one from the Crystallography Open Database", "before_relaxation": {"space_group": "P2_1/c", "cell": {"a": 8.99, "b": 11.033, "c": 12.107, "beta": 90.5}, "sites": [["Na", "4e", 0.0594, 0.161, 0.2141], ["Na", "4e", 0.3858, 0.0949, 0.0805], ["Na", "4e", 0.3992, 0.63, 0.0638], ["B", "4e", 0.0154, 0.2197, 0.9165], ["B", "4e", 0.1452, 0.6018, 0.4649], ["B", "4e", 0.2049, 0.6195, 0.6643], ["B", "4e", 0.2488, 0.1577, 0.4641], ["B", "4e", 0.2773, 0.1189, 0.6741], ["B", "4e", 0.286, 0.5403, 0.8471], ["B", "4e", 0.3214, 0.5399, 0.3115], ["B", "4e", 0.3603, 0.1726, 0.8572], ["B", "4e", 0.3601, 0.7412, 0.7882], ["O", "4e", 0.0177, 0.6729, 0.4795], ["O", "4e", 0.0598, 0.6797, 0.6742], ["O", "4e", 0.1157, 0.1913, 0.4008], ["O", "4e", 0.1735, 0.5718, 0.3593], ["O", "4e", 0.221, 0.5198, 0.7472], ["O", "4e", 0.2231, 0.1664, 0.5803], ["O", "4e", 0.2273, 0.5677, 0.5546], ["O", "4e", 0.2973, 0.5009, 0.1969], ["O", "4e", 0.3031, 0.0365, 0.4326], ["O", "4e", 0.3084, 0.2056, 0.7545], ["O", "4e", 0.3193, 0.7147, 0.6837], ["O", "4e", 0.3477, 0.6555, 0.8709], ["O", "4e", 0.3723, 0.2457, 0.4408], ["O", "4e", 0.3953, 0.0541, 0.8796], ["O", "4e", 0.4169, 0.6472, 0.3163]]}}, "measured": ["The calculation began from the structure of COD 2107353 (Krogh-Moe, Acta Crystallographica Section B, 1972)."], "notes_on_the_results": {"notes": ["Relaxed NaB₃O₅: space group P2_1/c, 108 atoms in the primitive cell, 11.13 Å³ per atom, 2.24 g/cm³", "Neighbours: Na1 has 7 O at 2.34 to 2.91 Å. Na2 has 6 O at 2.25 to 2.84 Å [1 more O at 3.09 Å]. Na3 has 6 O at 2.36 to 2.83 Å [1 more O at 3.05 Å]. B1, B2, B5, B6, B8 and B9 have 3 O at 1.33 to 1.40 Å. B3, B4 and B7 have 4 O at 1.43 to 1.51 Å. O1, O2, O3, O4, O7, O8, O11, O12 and O15 have 2 B at 1.35 to 1.48 Å (119 to 132° apart) and 1 Na at 2.25 to 2.49 Å. O5 has 2 B at 1.36 and 1.48 Å (121° apart) and 2 Na at 2.51 and 2.84 Å. O6 and O10 have 2 B at 1.33 to 1.43 Å (121 to 140° apart) and 1 Na at 2.66 to 2.91 Å. O9 and O14 have 2 B at 1.35 to 1.47 Å (118 to 138° apart) and 2 Na at 2.45 to 2.83 Å. O13 has 2 B at 1.35 and 1.51 Å (122° apart) and 2 Na at 2.43 and 2.44 Å. The shortest Na–B distance is 2.81 Å and Na–Na 3.43 Å.", "Formation energy: −2.493 eV per atom, from bcc Na (space group Im-3m), α-rhombohedral B (space group R-3m) and O₂ molecules.", "Magnetism: no moments.", "r²SCAN had relaxed the crystal to 11.01 Å³ per atom.", "Band gap (HSE06): no result, since the search for the band edges couldn't be completed."]}, "run_times": {"this_calculation": ["The learned potential PET-MAD, first guess at the structure, which DFT may not use (108 atoms): 37 s on 4 vCPUs (Intel Xeon).", "VASP, r²SCAN single point, 4 runs (108 atoms): from 7.4 min (1 k-point) to 40 min (24 k-points) on 16 vCPUs, summing to 2.0 h.", "The learned potential PET-OMat, finite-difference Hessian to precondition DFT's relaxation, 2 runs (108 atoms): 42 to 57 s each on 4 vCPUs.", "VASP, r²SCAN relaxation (108 atoms, 4 k-points, 6 steps): 65 min on 32 vCPUs (AMD EPYC).", "VASP, HSE06 relaxation (108 atoms, 1 k-point, 7 steps): 1.9 h on 32 vCPUs (AMD EPYC).", "VASP, r²SCAN single point with band energies (108 atoms, 12 k-points, bands at 61 k-points): 67 min on 32 vCPUs (AMD EPYC).", "Together these used 163 vCPU-hours."]}}